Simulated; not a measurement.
{"formula": "VCo2Ir", "space_group": "P4/mmm", "property": "Mössbauer parameters", "of": {"nucleus": "193Ir"}, "method": {"name": "r²SCAN", "program": "dft", "known_error": "These runs use the DFT code's usual PAW data, as the ground state did."}, "notes": ["The hyperfine field rests on the calculated magnetic order, leaves out its orbital and dipolar parts, which can be as large, and isn't given as a value. It has hardly been tested at this nucleus, and may be several times off.", "Spin–orbit coupling is left out, which can move the gradients at and beside Ir. In our tests it moved some heavy elements' by next to nothing, and Bi's in Bi₂Se₃ by over half.", "The gradients are those of the magnetic state, whose order, uneven filling of the orbitals or slight distortion can give a site a gradient or an asymmetry that the structure's symmetry forbids.", "The remaining notes are on the crystal's structure and ground state.", "r²SCAN puts the magnetic metals Cr, Fe and Co too low in energy beside many of their compounds, so one that has been made can seem unstable, most of all where that element is among its competing phases.", "r²SCAN can give a metal moments that are too large, or that the real one lacks, and can choose the wrong order."], "values": {"sites": {"Ir": {"isomer_shift_mm_per_s": 1.55, "quadrupole_splitting_mm_per_s": -1.29, "Vzz_1e21_V_per_m2": -8.36, "asymmetry": 0, "Vzz_axis": "along c", "contact_hyperfine_field_T": null}}}, "structure": {"cell": {"a": 3.624, "c": 3.666}, "sites": [["V", "1a", 0, 0, 0], ["Co", "2e", 0, 0.5, 0.5], ["Ir", "1c", 0.5, 0.5, 0]], "relaxed_in": "r²SCAN", "starting_structure": "a calculated one from the Alexandria database"}, "ground_state": {"method": "r²SCAN", "program": "dft", "energy_above_hull_meV_per_atom": 79, "magnetic_order": "ferrimagnetic"}, "notes_on_the_results": {"notes": ["The parameters are for atoms at rest. Velocities are for the γ ray of 73 keV. The splitting has the sign of eQVzz, for the ground level's tabulated quadrupole moment Q of +751 mb (Stone, IAEA, INDC(NDS)-0833, 2021).", "At Ir the calculation gives a contact hyperfine field of −37.4 T, counted as positive along the crystal's net spin moment.", "By Löwdin's projections in the DFT code, Ir's d orbitals hold 8.03 electrons, and dxy + dx²−y² − (dxz + dyz)/2 − dz² is −0.02, with z along the axis of Vzz. These counts move charge from anions to cations, so they compare only between sites with like neighbours, and to about 0.03 electron. A positive imbalance makes Vzz more positive, but uneven p orbitals, which aren't counted, often outweigh it.", "The isomer shift is against Ir metal, from the density at the nucleus by a straight line that is fitted to the measured shifts of 7 sites. So few sites make the known error itself unsure, and five of them are complex ions, which we calculated in salts of our own choice."]}, "run_times": {"this_property": ["r²SCAN single point with electric field gradients (4 atoms, 20,328 k-points, spin-polarised): 58 s on 16 vCPUs (Intel Xeon).", "r²SCAN single point with electric field gradients on a coarser k-mesh as a check (4 atoms, 8,092 k-points, spin-polarised): 65 s on 4 vCPUs (Intel Xeon).", "r²SCAN single point (4 atoms, 4,312 k-points, spin-polarised): 1.9 min on 4 vCPUs (AMD EPYC).", "Together these used 27 vCPU-minutes."]}}